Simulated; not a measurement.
{"formula": "Zr2OsPtSb2", "space_group": "I-42d", "property": "orbital make-up of the electronic states", "method": {"name": "r²SCAN, with Löwdin's projections of the states", "program": "our DFT code", "known_error": "In our tests on 61 crystals, our DFT code and VASP agreed within 0.05 eV on a centre and 1 point on a share nine times in ten, but another choice of orbitals often changes a share by 10 to 60% of itself, and typically moves a centre by 0.1 eV, or by 0.3 for an early metal's d and 0.7 for a metal's p."}, "notes": ["Our DFT code projects the states on free atoms' orbitals, made orthogonal by Löwdin's method, and our own script averages over energy, so counts and shares are approximate.", "A shell's centre is the mean energy of the middle 80% of its filled states, over all its element's atoms, and its marks are the means around their 10% and 90% points. Its count includes its share of the bonds, so a formally empty shell has one too.", "Energies are from the valence-band top, and states are counted down to −12 eV, or −17 for Zr 4d, Sb 5s and Sb 5p. A shell may have gaps between its marks, so its centre is a mean and needn't be a level. Weight in a distant band can pull a mark far out, and the centre too.", "The shares of the highest filled and the lowest empty state are means over any states that are degenerate with them. Those within 0.3 eV can differ, since a flatter band nearby can outweigh that state.", "The rest of the states lies in shells that aren't named, such as most elements' outer s, or in no orbital, as between the atoms. Most metals' empty p shells aren't projected on, so their neighbours' counts and shares take in part of that weight.", "These states are calculated without spin–orbit coupling, which would split Os 5d, Pt 5d and Sb 5p.", "The remaining notes are on the crystal's structure and ground state.", "The gap in r²SCAN is typically 20 to 30% too narrow, by our tests."], "values": {"filled_shells": {"Zr 4d": {"electrons_per_atom": 3.0, "centre_eV": -2.13, "lower_mark_eV": -5.8, "upper_mark_eV": -0.3}, "Os 5d": {"electrons_per_atom": 7.3, "centre_eV": -2.0, "lower_mark_eV": -4.2, "upper_mark_eV": -0.5}, "Pt 5d": {"electrons_per_atom": 8.9, "centre_eV": -3.97, "lower_mark_eV": -5.1, "upper_mark_eV": -2.4}, "Sb 5s": {"electrons_per_atom": 1.5, "centre_eV": -10.04, "lower_mark_eV": -10.7, "upper_mark_eV": -5.9}, "Sb 5p": {"electrons_per_atom": 3.5, "centre_eV": -3.52, "lower_mark_eV": -5.6, "upper_mark_eV": -0.7}}, "shares_within_0.3_eV_of_the_valence_band_top_percent": {"Zr 4d": 46, "Os 5d": 28, "Sb 5p": 15, "Pt 5d": 2, "the rest": 8}, "shares_within_0.3_eV_of_the_conduction_band_bottom_percent": {"Zr 4d": 61, "Sb 5p": 14, "Pt 5d": 12, "Os 5d": 8, "Sb 5s": 1, "the rest": 4}, "shares_of_the_highest_filled_state_percent": {"Os 5d": 41, "Zr 4d": 31, "Sb 5p": 15, "Pt 5d": 4, "the rest": 10}, "shares_of_the_lowest_empty_state_percent": {"Zr 4d": 53, "Pt 5d": 18, "Sb 5p": 15, "Os 5d": 10, "the rest": 3}}, "structure": {"cell": {"a": 6.363, "c": 12.701}, "sites": [["Zr", "8d", 0.249, 0.25, 0.125], ["Os", "4a", 0, 0, 0], ["Pt", "4b", 0, 0, 0.5], ["Sb", "8d", 0.7603, 0.25, 0.125]], "relaxed_in": "r²SCAN", "starting_structure": "a calculated one from the Open Quantum Materials Database"}, "ground_state": {"method": "r²SCAN", "program": "our DFT code", "energy_above_hull_meV_per_atom": 0, "magnetic_order": "none"}, "run_times": {"this_property": ["Our DFT code, r²SCAN single point with density of states (12 atoms, 5×5×5 k-mesh, 10×10×10 k-mesh for the density of states): 39 s on 16 vCPUs (Intel Xeon)."]}}